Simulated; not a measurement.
{"formula": "Mg6Pd2Au", "space_group": "P-3m1", "property": "optical response and colour of a metal", "method": {"name": "r²SCAN", "program": "dft", "known_error": "In our tests on 21 metals, its reflectance near 633 nm missed the measured one by 4 percentage points in the median, but by 19 to 28 in copper, TiN and AuAl₂, and in an earlier test by 38 in VN."}, "notes": ["The spectrum is that of independent particles, without local fields or spin–orbit coupling. The free electrons' damping isn't calculated, but taken as 0.1 eV. The transitions between bands are smeared by 0.1 eV, and their lifetimes, which would smooth peaks and dips, are left out.", "A reflectance is a flat surface's at normal incidence, and the colour is that of its mirror reflection in daylight. They and ε are means over polarisations. The film is free-standing and has that mean ε, and the sunlight is AM1.5G. The sphere is far smaller than the wavelength, and a value for a range is a mean over photon energy.", "The lowest plasmon is taken as the first energy at which ε₁ rises through zero with an ε₂ under 2, or under 5 if that zero is sharp. The strongest peak of energy loss can lie far higher. Over 8 eV ε₁ often grazes zero, so the plasmon can be many eV wide, and another zero could have counted. Its energy hasn't been tested against measurement."], "structure": {"cell": {"a": 4.625, "c": 8.754}, "sites": [["Mg", "2c", 0, 0, 0.3024], ["Mg", "2d", "1/3", "2/3", 0.0926], ["Mg", "2d", "1/3", "2/3", 0.4364], ["Pd", "2d", "1/3", "2/3", 0.7462], ["Au", "1a", 0, 0, 0]], "relaxed_in": "r²SCAN", "starting_structure": "a calculated one from the Alexandria database"}, "values": {"unscreened_plasma_energy_of_free_electrons_eV": 6.87, "least_unscreened_plasma_energy_over_polarisations_eV": 6.18, "polarisation_of_plasmon_and_onset": "across c", "lowest_plasmon_eV": 11.88, "interband_onset_eV": null, "reflectance_percent": {"450 nm": 67, "550 nm": 70, "633 nm": 76, "650 nm": 76}, "permittivity_at_633_nm": {"ε1": -16, "ε2": 13}, "interband_ε2": {"0.5 eV": 43, "0.75 eV": 45, "1 eV": 28, "1.25 eV": 20, "1.5 eV": 17, "2 eV": 11, "3 eV": 6.8, "5 eV": 2.9}, "plasmonic_quality_−ε1/ε2_at_633_nm": 1.3, "colour_CIELAB": {"L*": 88, "a*": 1, "b*": 4, "C*": 4}, "sunlight_absorbed_by_an_opaque_piece_percent": 23, "daylight_through_a_10_nm_film_percent": 31, "width_of_hyperbolic_range_eV": 0.0, "absorption_of_a_small_sphere_in_water_um2_per_um3": {"400 to 700 nm": 21, "700 to 1350 nm": 3.2}, "mean_interband_ε2_from_800_to_2500_nm": 30}, "ground_state": {"method": "r²SCAN", "program": "dft", "energy_above_hull_meV_per_atom": 57, "magnetic_order": "none"}, "notes_on_the_results": {"notes": ["The free electrons' plasma energy is 6.87 eV (7.2 across c and 6.2 along c). The plasmon is given for light polarised across c, where the crystal conducts best. With the transitions between bands, the lowest plasmon lies at 11.88 eV, where that polarisation's ε₁ rises through zero and ε₂, with the free electrons' part, is 1.0.", "For light polarised across c, the ε₂ of the transitions between bands is already over 1 at 0.3 eV, the lowest energy that is looked at, so no onset is given. A clear window, in which it stays under 1 just above the plasmon, is looked for only where the plasmon lies under 5 eV.", "The absorption of a small sphere of it in water has no strong, clear peak between 0.5 and 5 eV, but rises to 166 μm² per μm³ by 5 eV. The sphere's plasmon needs ε₁ near −3.5 and a small ε₂."]}, "run_times": {"this_property": ["r²SCAN single point with independent-particle optics (9 atoms, 450 k-points, 118 bands, k·p interpolation between the k-points): 1.7 min on 4 vCPUs (Intel Xeon)."]}}